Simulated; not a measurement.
{"formula": "BiRuSe", "space_group": "P2_1/c", "property": "lattice thermal conductivity", "of": {"temperature_K": 600}, "method": {"name": "the phonons' Boltzmann equation with three-phonon, four-phonon and isotope scattering, and wave-like tunnelling between branches, on forces from r²SCAN", "program": "The DFT code, phono3py 4.13 and FourPhonon 1.3, with our own scripts for the force constants", "known_error": "In our test of r²SCAN near 300 K on 44 crystals that are bonded in three dimensions, it lay typically 13% above single crystals' measured values and 50% above polycrystals', and one in ten was off by a factor of 2."}, "notes": ["The crystal is taken as perfectly ordered, and any mixing of its elements on one kind of site, as in a solid solution, would usually lower the conductivity, and greatly if their masses differ widely.", "The conductivity is a mean over directions, for the perfect lattice as it is at 0 K, whether or not that survives to this temperature.", "The force constants were fitted to the forces in 118 randomly displaced supercells, with Born charges found by perturbation theory with r²SCAN.", "The strongest bonds set the cubic forces' share, which says little of a loosely held atom.", "The carriers' medians are weighted by the heat that each mode carries, and that of the free path needn't be the product of the other two. These medians follow whichever modes still carry the heat, so more scattering can raise them.", "Branches are counted from the lowest at each wavevector.", "The phonons' mesh has 729 wavevectors, and a listed mode's share of the heat is that of all its equivalent wavevectors together. The modes nearest Γ also stand for the longer waves that the mesh misses, so their shares, and those of the lowest frequencies, depend on the mesh.", "Tunnelling between branches is in the conductivity, and is left out of the shares of the heat and of the medians.", "Wavevectors q are in the reciprocal axes of the conventional cell.", "The vibrations are calculated without spin–orbit coupling, which can shift them with such heavy atoms.", "The remaining notes are on the crystal's structure and ground state.", "Without spin–orbit coupling, the gap in r²SCAN of a compound of Pb, Bi or Po can be far wider than the real one, as it is in PbTe and Bi₂Te₃."], "values": {"conductivity_W_per_m_K": 5.5, "conductivity_by_axis_W_per_m_K": {"a": 5.6, "b": 5.3, "c": 5.7}, "principal_conductivities_W_per_m_K": [5.3, 5.3, 5.8], "isotopically_pure_conductivity_W_per_m_K": 5.5, "conductivity_in_100_nm_grains_W_per_m_K": 3.2, "conductivity_by_axis_within_one_100_nm_grain_W_per_m_K": {"a": 3.1, "b": 3.3, "c": 3.2}, "frequency_below_which_heat_is_carried_in_100_nm_grains_cm-1": {"50%": 60, "90%": 140}, "percent_of_heat_by_the_lowest_three_branches_in_100_nm_grains": 68, "lattice_thermal_diffusivity_mm2_per_s": 2.9, "isochoric_heat_capacity_MJ_per_m3_K": 1.92, "heat_carriers": {"median_free_path_nm": 55, "median_speed_km_per_s": 2.4, "median_lifetime_ps": 20, "percent_of_heat_capacity_that_carries_half_the_heat": 0.88}, "frequency_below_which_heat_is_carried_cm-1": {"50%": 46, "90%": 99}, "percent_of_heat_by_frequency_cm-1": {"0 to 20": 11, "20 to 40": 31, "40 to 60": 25, "60 to 80": 16, "80 to 100": 7, "100 to 120": 3, "120 to 140": 1, "140 to 160": 3, "over 160": 3}, "percent_of_heat_by_branch": {"1": 34, "2": 22, "3": 23, "4": 3, "5": 3, "6": 2, "7 to 36": 12}, "modes_that_carry_the_most_heat": [{"branch": 1, "at": "q = (0, 1/9, 0)", "equivalent_wavevectors": 2, "frequency_cm-1": 14, "speed_km_per_s": 2.4, "lifetime_ps": 350, "percent_of_heat": 2.9}, {"branch": 3, "at": "q = (0, 0, 1/9)", "equivalent_wavevectors": 2, "frequency_cm-1": 28, "speed_km_per_s": 4.5, "lifetime_ps": 82, "percent_of_heat": 2.6}, {"branch": 3, "at": "q = (1/9, 0, −1/9)", "equivalent_wavevectors": 2, "frequency_cm-1": 30, "speed_km_per_s": 4.3, "lifetime_ps": 81, "percent_of_heat": 2.4}, {"branch": 2, "at": "q = (1/9, 1/9, −1/9)", "equivalent_wavevectors": 4, "frequency_cm-1": 23, "speed_km_per_s": 2.7, "lifetime_ps": 110, "percent_of_heat": 2.1}, {"branch": 3, "at": "q = (1/9, 0, 0)", "equivalent_wavevectors": 2, "frequency_cm-1": 29, "speed_km_per_s": 4.6, "lifetime_ps": 66, "percent_of_heat": 2.1}, {"branch": 2, "at": "q = (0, 0, 1/9)", "equivalent_wavevectors": 2, "frequency_cm-1": 16, "speed_km_per_s": 2.6, "lifetime_ps": 190, "percent_of_heat": 1.9}, {"branch": 1, "at": "q = (1/9, 0, 0)", "equivalent_wavevectors": 2, "frequency_cm-1": 15, "speed_km_per_s": 2.4, "lifetime_ps": 210, "percent_of_heat": 1.8}, {"branch": 1, "at": "q = (1/9, 0, −1/9)", "equivalent_wavevectors": 2, "frequency_cm-1": 19, "speed_km_per_s": 2.8, "lifetime_ps": 150, "percent_of_heat": 1.8}], "heat_capacity_weighted_anharmonic_linewidth_percent_of_frequency": 0.97, "cubic_forces_at_classical_thermal_displacements_percent_of_harmonic": 19, "four_phonon_percent_of_heat_carrying_phonons_scattering": 4, "tunnelling_percent_of_conductivity": 2}, "structure": {"cell": {"a": 6.55, "b": 6.444, "c": 6.568, "beta": 113.34}, "sites": [["Bi", "4e", 0.145, 0.1375, 0.3749], ["Ru", "4e", 0.2966, 0.5123, 0.3024], ["Se", "4e", 0.3524, 0.6356, 0.6761]], "relaxed_in": "r²SCAN", "starting_structure": "a calculated one, made by putting other elements into a structure from the Materials Project or the Crystallography Open Database and relaxing it with the learned potential PET-OMat"}, "ground_state": {"method": "r²SCAN", "program": "dft", "energy_above_hull_meV_per_atom": 0, "magnetic_order": "none"}, "notes_on_the_results": {"notes": ["The direction of the lowest principal value lies 23° from the normal to b and c.", "The conductivity would be 4% higher without four-phonon scattering, and 1% lower in the relaxation-time approximation.", "Our own correction for the longest sound waves, which phono3py's mesh samples poorly, gives 13% of the conductivity.", "The grains' walls are taken to scatter every phonon. The conductivity in grains includes 0.10 W/(m K) of tunnelling, which was calculated again with the walls' scattering added to the modes' widths. The values by axis within one grain include tunnelling.", "By the fitted force constants, the lowest optical mode at Γ is 72 cm⁻¹, with 85% of its kinetic energy on Bi and 11% on Se; and the lowest mode of the waves that double the cell, at q = (1/2, 0, 0), is 55 cm⁻¹, moving the atoms mostly along c, with 55% of its kinetic energy on Bi, 24% on Se and 22% on Ru. A mode can be low because its atoms are heavy, so these shares needn't show which atom is held most loosely.", "A separate calculation of its harmonic spectrum, by frozen waves, found no imaginary mode at its own wavevectors."]}, "run_times": {"this_property": ["Drawing of randomly displaced supercells: 2 s on 4 vCPUs (AMD EPYC).", "r²SCAN single point, 102 runs: from 7 s (48 atoms, 6 k-points) to 73 s (60 atoms, 16 k-points) on 16 vCPUs, summing to 47 min.", "r²SCAN single point, 20 runs (36 atoms): from 26 s (2×2×2 k-mesh) to 63 s (9 k-points) on 4 vCPUs (Intel Xeon), summing to 16 min.", "r²SCAN DFPT permittivity and Born charges with their ground state (12 atoms, 150 k-points, further k-points of its own for the field's response): 2.4 min on 16 vCPUs (AMD EPYC).", "phono3py and FourPhonon, phonon Boltzmann transport with three-phonon scattering and randomly sampled four-phonon processes, after a fit of force constants to given forces (12 atoms, 729 three-phonon q-points): 7.0 min on 16 vCPUs (AMD EPYC).", "Together these used 16 vCPU-hours."]}}